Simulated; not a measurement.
{"title": "Next cycle's ligand exchange, on α-cristobalite SiO₂(101) with 4.9 single silanols per nm²: first TaCl₅ binds at O–H and loses Cl as HCl; then H₂O replaces the grafted group's Cl with OH, releasing HCl (four times); and in this step Sn(NMe₂)₄ binds at the grafted group's O–H and loses NMe₂ as HNMe₂", "sort": "next cycle's ligand exchange", "process": "Steps of this sort occur in a precursor's half-cycle of atomic layer deposition. These molecules and this surface are one of many combinations that were calculated for comparison, and need not be a working process.", "equation": "Ta–O–H* + Sn(NMe₂)₄ → Ta–O–Sn(NMe₂)₃* + HNMe₂", "notation": "A star marks what is bound to the surface. The atoms before a grafted atom count the surface's hydrogens that its ligands have taken, and it may be bonded to more. NMe₂ is dimethylamido.", "surface": "α-cristobalite SiO₂(101) with 4.9 single silanols per nm², carrying the product of O–H* + TaCl₅ → O–TaCl₄* + HCl, and then of O–TaCl₄* + H₂O → O–TaCl₃(OH)* + HCl, and then of O–TaCl₃(OH)* + H₂O → O–TaCl₂(OH)₂* + HCl, and then of O–TaCl₂(OH)₂* + H₂O → O–TaCl(OH)₃* + HCl, and then of O–TaCl(OH)₃* + H₂O → O–Ta(OH)₄* + HCl. Its Ta atom is bonded to one O and one OH of the face's own", "molecules": ["TaCl₅, tantalum pentachloride", "H₂O, water", "Sn(NMe₂)₄, tetrakis(dimethylamido)tin (TDMASn)", "HNMe₂, dimethylamine"], "series": [{"series": "on α-cristobalite SiO₂(101) with 4.9 single silanols per nm²: first TaCl₅ binds at O–H and loses Cl as HCl; then H₂O replaces the grafted group's Cl with OH, releasing HCl (four times); and in this step M(NMe₂)₄ binds at the grafted group's O–H and loses NMe₂ as HNMe₂", "what_changes": "the central atom M", "here": "Sn"}, {"series": "on α-cristobalite SiO₂(101) with 4.9 single silanols per nm², at a grafted M–OH: Sn(NMe₂)₄ binds at O–H and loses NMe₂ as HNMe₂", "what_changes": "the hydroxide or amide that is grafted beneath", "here": "Ta(OH)₄"}], "method": {"slab": "The slab was cut from the bulk crystal, with two sheets of tetrahedra. Its lowest layers are held at the bulk's places, and their cut bonds are capped with H. Its top was annealed with the learned potential PET-MAD-S 1.6, and r²SCAN+rVV10 then chose among several forms. The cell has r²SCAN+rVV10's own lattice constants. For this record DFT relaxed all but the 40 held atoms of the slab's 120 (TaSi₃₂H₁₉O₆₈), in a periodic cell of 12.86 by 12.86 Å at 99° (1.63 nm²) that is 27.5 Å high. Any DFT that went into making the slab beforehand, as for its lattice constants, was done in our DFT code, another plane-wave PAW code.", "dft": "Plane-wave PAW DFT in VASP 6.6.1, with a cutoff of 500 eV, the Γ point alone, Gaussian smearing of 0.01 eV and a dipole correction. Each gas is one molecule in a box, at the same cutoff. The PAW datasets are VASP's C_GW_new, H_GW, N_GW_new, O_GW_new, Si, Sn_d and Ta_sv_GW, whose projectors are applied in real space on slabs. Structures were converged on r²SCAN+rVV10's own forces, to 0.03 eV/Å unless a doubt says otherwise, by our optimiser, in which a learned potential only chooses the next point. Each energy is then a single point from a fresh start, with its total moment held at a whole number. Where a closed shell on a slab had orbitals that polarise easily, or a narrow gap, a start with opposed moments was tried too, and a triplet if that won, if the gap was narrow or, in r²SCAN+rVV10, if one atom had filled and empty levels close together. A molecule with a small gap was tried at other total moments. Other methods began from r²SCAN+rVV10's moments, and on a slab kept an open shell's total. The lowest state is given, and that search can miss a lower one. The values in HSE06-D3(BJ), rev-vdW-DF2 and RPBE are such single points on r²SCAN+rVV10's structures, and not those methods' own minima or saddles. RPBE has no dispersion term, so can put a state that dispersion binds, as it does a large adsorbed molecule, far too high. Short launches in RPBE start each run, seed its spins, and print the charges of r²SCAN+rVV10's orbitals, which they then hold still. Their energies and forces, of which VASP can warn, aren't used.", "search": "Paths were searched with the potential PET-MAD (PET-MAD-S 1.6, learned from r²SCAN without spin), with D3(BJ) added. From 8 choices of reacting atoms it relaxed 283 poses with the bonds half made, tried to climb from 33 of them to saddles, and drove the bonds from 20 other starts, and found 21 paths, repeats included. The choices were of these sorts: at an OH bonded to one Ta, with that group's own hydrogen; at an OH bonded to one Ta, with the proton of a neighbour, an OH bonded to one Ta. A second learned potential made 184 further searches for saddles and relaxed 200 poses of the adsorbed gas. One of the lowest paths was then tried in DFT. A lower path, or another reaction altogether, may exist. Any barrier between the gas and the path's start wasn't searched for in DFT.", "clusters": "A value “on a cluster” is the slab's in HSE06-D3(BJ), plus the named method's less HSE06-D3(BJ)'s on C8H33N4O6SiSnTa, which is cut from each structure around the reacting atoms, with H on its 4 cut bonds. A gas is its own cluster. Those runs are PySCF's, all-electron and scalar-relativistic (X2C), with density fitting and no counterpoise correction. The functionals are in x2c-TZVPPall with added diffuse functions, and the VV10 and rVV10 terms are evaluated on densities that were converged without them. Whatever the cluster leaves out, such as most of a molecule's binding by dispersion, stays the hybrid's. As a test of the cut, the change from r²SCAN+rVV10 to HSE06-D3(BJ) in the reaction energy differs by 0.06 eV between cluster and slab, or 5% of that value. In six other cases, ωB97M-V's values on a cluster lay a mean 0.07 eV (6%) from its values on the whole slab in our DFT code, mostly binding more, and 0.19 eV (25%) for one adsorption.", "zero_point_terms": "They are harmonic, from the vibrations of 16 atoms at and around the reacting bonds, with all the others held. Each is for r²SCAN+rVV10's own states, and needn't suit a method whose value is between others. None is given for a value whose free molecule isn't wholly among those atoms. DFT's are from central differences of 0.03 Å, which soften the turning of an X–H, so that a free H₂'s or HF's reads up to about 200i cm⁻¹. "}, "known_errors": ["This sort of step missed our check against measurements. Against 4 measured apparent activation energies, of silanes with silica's OH and of water with Al–CH₃, with zero-point terms added, r²SCAN+rVV10 was off by 0.27 eV on average (31% of their mean size), and too low in 2. On the same structures the error was 0.26 eV (30%) in HSE06-D3(BJ), 0.28 eV (33%) in rev-vdW-DF2, 0.48 eV (56%) in RPBE. Of 5 differences over 0.3 eV between those cases, r²SCAN+rVV10 had the right sign in 3, and was off by 0.45 eV (55%) on average. One reference was measured in supercritical CO₂, and one is our slope through two measured rates. No barrier of a metal precursor, or on a nitride, was checked. As a rough test of energies, one molecule's ligand exchanges in r²SCAN+rVV10 released this share of a whole cycle's measured heat, which includes the film's condensation: 72% for Al₂O₃. These checks, and any counts of repeated searches, are from calculations in our DFT code, another code. On our DFT code's structures for 81 cases, VASP's barriers and energies differed from that code's by a mean 0.016 eV in r²SCAN+rVV10 (1.4% of their mean size), by 0.009 eV or less in HSE06-D3(BJ) and RPBE (under 1%), and by 0.031 eV in rev-vdW-DF2 (3%). In the 38 quickest of 64 cases that were repeated whole, r²SCAN+rVV10's values differed by a median 0.013 eV (1%). But three of those searches ended with another path or site, and had values up to fourfold, or 1.5 eV, apart.", "In 97 random steps of this kind, searched with one potential, a second search with twice the tries found a path more than 0.1 eV lower, or one with no barrier, in 16, where barriers averaged 0.9 eV. Three slower ones hadn't ended, and neither search can find a mechanism that wasn't among its routes.", "In our DFT code, a finer k-mesh moved barriers and reaction energies by under 0.01 eV on average (under 1%), and by 0.17 eV at most.", "Energies are electronic ones, extrapolated to no smearing, with no zero-point, thermal or entropy terms and no spin–orbit coupling. They hold for this slab and coverage, and the slab's size wasn't varied for this case."], "reacting_bonds": {"site_and_mechanism": "at an OH bonded to one Ta, with that group's own hydrogen", "bonds_to_form": ["H118–N132", "Sn121–O117"], "bonds_to_break": ["O117–H118"], "bonds_free_to_break_or_stay": ["Sn121–N132"]}, "outcome": "No barrier was found along this path. DFT followed it downhill to the reacted state. It starts 0.08 eV below the reactants apart, with the gas's nearest atom 2.1 Å from one of the surface's. That took a rough scan of the bonds' lengths out of a shallow minimum, which rose by no more than 0.01 eV. The path's largest rise is from the path's end to the products apart.", "values": [{"quantity": "barrier from the path's start to its end", "definition": "No saddle was found, in r²SCAN+rVV10. The other methods didn't test that.", "eV": {"r²SCAN+rVV10": 0.0}}, {"quantity": "largest rise", "definition": "Each method's own largest rise from one state to a later one, between the reactants and the products, among the states that it calculated. In r²SCAN+rVV10 it's from the path's end to the products apart.", "eV": {"r²SCAN+rVV10": 0.66, "HSE06-D3(BJ)": 0.47, "rev-vdW-DF2": 0.58, "RPBE": 0.0, "ωB97M-V on a cluster": 0.57}, "agreement": "The slab's 3 methods with dispersion span 0.19 eV, or 29% of r²SCAN+rVV10's value.", "zero_point_term_to_add_eV": {"r²SCAN+rVV10": -0.12}}, {"quantity": "reaction energy", "definition": "The energy of the products apart less that of the reactants apart. It's negative where the step releases energy. The surface after was relaxed from this path's end, and may not be in its lowest form.", "eV": {"r²SCAN+rVV10": -1.32, "HSE06-D3(BJ)": -1.41, "rev-vdW-DF2": -1.2, "RPBE": -0.53, "ωB97M-V on a cluster": -1.35}, "agreement": "The slab's 3 methods with dispersion agree on the sign, and span 0.21 eV, or 16% of r²SCAN+rVV10's value. RPBE, without dispersion, has the same sign as r²SCAN+rVV10."}, {"quantity": "reaction energy before anything leaves", "definition": "The energy of the path's end less that of the reactants apart.", "eV": {"r²SCAN+rVV10": -1.98, "HSE06-D3(BJ)": -1.88, "rev-vdW-DF2": -1.77, "RPBE": -0.18, "ωB97M-V on a cluster": -1.91}, "agreement": "The slab's 3 methods with dispersion agree on the sign, and span 0.21 eV, or 11% of r²SCAN+rVV10's value. RPBE, without dispersion, has the same sign as r²SCAN+rVV10."}, {"quantity": "desorption energy of what leaves", "definition": "The energy of the products apart less that of the path's end. It includes the surface's relaxation afterwards, and no barrier to it was searched for.", "eV": {"r²SCAN+rVV10": 0.66, "HSE06-D3(BJ)": 0.47, "rev-vdW-DF2": 0.58, "RPBE": -0.35, "ωB97M-V on a cluster": 0.57}, "agreement": "The slab's 3 methods with dispersion agree on the sign, and span 0.19 eV, or 29% of r²SCAN+rVV10's value. RPBE, without dispersion, has the opposite sign to r²SCAN+rVV10.", "zero_point_term_to_add_eV": {"r²SCAN+rVV10": -0.12}}], "notes": ["A separate search over sites and conformers found no product of this equation alone that lies more than 0.05 eV below this path's.", "DFT's first path had no barrier, and ended on the surface, before anything left, at -1.90 eV from the reactants apart in r²SCAN+rVV10. It then tried the proposed paths whose products the potential put lower. This record gives the second path. The first's last energy is -1.06 eV.", "HSE06-D3(BJ)'s exact exchange is on VASP's coarser grid (PRECFOCK = Fast). "], "states": {"about": "All of these are r²SCAN+rVV10's, unless a key names another method. An atom's number is its place in the cell, and a bonded neighbour is any atom within about 1.3 times the sum of the covalent radii, which at a saddle can be a mere contact. Energies count from the surface before the step, with any arriving gas far away. Stiff vibrations are the harmonic ones above 1300 cm⁻¹, of the atoms around the reacting bonds alone. A slab's gap and edges are those of the whole thin slab at its k-points, surface states and underside included, so they aren't the material's own. Where a molecule has no bound empty level, its LUMO is a state of its box. The dipole is the whole cell's, and is positive where its positive end is on top. Bader's charges are from VASP's smooth valence density, in basins that critic2 found, and in tests lay up to 0.23 e from those of our DFT code (about 6% of Si's, and 10% of H's). ", "in_order": [{"state": "the surface before the step", "is": "a minimum", "lengths_Å": {"O117–H118": 0.96}, "stiff_vibrations_per_cm": [3841], "bonded_neighbours_Å": {"O117": "H118 0.96, Ta110 1.88", "H118": "O117 0.96"}, "bader_charges_e": {"O117": -1.23, "H118": 0.69}, "gap_eV": {"r²SCAN+rVV10": 5.74, "HSE06-D3(BJ)": 6.96}, "band_edges_from_the_vacuum_eV": {"r²SCAN+rVV10": {"highest_filled": -7.53, "lowest_empty": -1.79}, "HSE06-D3(BJ)": {"highest_filled": -8.42, "lowest_empty": -1.46}}, "dipole_e_Å": 0.16}, {"state": "the arriving gas", "is": "a molecule of SnC₈H₂₄N₄", "lengths_Å": {"Sn121–N132": 2.04}, "bonded_neighbours_Å": {"Sn121": "N123 2.04, N150 2.04, N132 2.04, N141 2.04", "N132": "C133 1.45, C131 1.45, Sn121 2.04"}, "bader_charges_e": {"Sn121": 2.08, "N132": -1.27}, "homo_lumo_gap_eV": {"r²SCAN+rVV10": 3.87, "HSE06-D3(BJ)": 4.81}}, {"state": "the path's start", "is": "no minimum, but the point from which DFT's free relaxation began, as the potential's search placed it", "energy_eV": -0.08, "lengths_Å": {"H118–N132": 3.95, "Sn121–O117": 5.93, "O117–H118": 0.96, "Sn121–N132": 2.02}}, {"state": "the path's end", "is": "a minimum", "energy_eV": -1.98, "lengths_Å": {"H118–N132": 1.02, "Sn121–O117": 2.21, "O117–H118": 2.09, "Sn121–N132": 2.26}, "bonded_neighbours_Å": {"O117": "Ta110 1.81, Sn121 2.21", "H118": "N132 1.02", "Sn121": "N141 2.03, N150 2.05, N123 2.13, N132 2.26, O117 2.21", "N132": "H118 1.02, C133 1.48, C131 1.48, Sn121 2.26"}, "bader_charges_e": {"O117": -1.16, "H118": 0.51, "Sn121": 2.16, "N132": -1.24}, "gap_eV": {"r²SCAN+rVV10": 3.19, "HSE06-D3(BJ)": 4.18}, "dipole_e_Å": 0.66, "other_bonds_since_the_reactants": "O103–Ta110 parted"}, {"state": "the surface after the step", "is": "a minimum", "lengths_Å": {"Sn121–O117": 2.03}, "bonded_neighbours_Å": {"O117": "Ta110 1.84, Sn121 2.03", "Sn121": "N150 2.01, N141 2.01, N123 2.05, O117 2.03"}, "bader_charges_e": {"O117": -1.19, "Sn121": 2.15}, "gap_eV": {"r²SCAN+rVV10": 3.51, "HSE06-D3(BJ)": 4.55}, "band_edges_from_the_vacuum_eV": {"r²SCAN+rVV10": {"highest_filled": -5.28, "lowest_empty": -1.77}, "HSE06-D3(BJ)": {"highest_filled": -5.96, "lowest_empty": -1.41}}, "dipole_e_Å": 0.65, "other_bonds_since_the_reactants": "O103–Ta110 parted"}, {"state": "the leaving gas", "is": "a molecule of C₂H₇N", "lengths_Å": {"H118–N132": 1.01}, "bonded_neighbours_Å": {"H118": "N132 1.01", "N132": "H118 1.01, C133 1.45, C131 1.45"}, "bader_charges_e": {"H118": 0.39, "N132": -1.14}, "homo_lumo_gap_eV": {"r²SCAN+rVV10": 5.13, "HSE06-D3(BJ)": 5.61}}]}, "structures": {"about": "Positions in Å of the reacting groups and the atoms that hold them, with the vacuum along +z. The slab is periodic in its plane, so two bonded atoms may be printed a cell apart. The minima and saddles are r²SCAN+rVV10's.", "the path's start": "Ta110 2.62 11.23 15.49; O117 1.23 10.91 16.72; H118 0.92 10.04 16.99; Sn121 -2.39 9.70 21.26; C122 -5.25 8.69 21.34; N123 -3.90 8.40 20.90; C124 -3.61 6.98 20.85; H125 -5.48 8.26 22.33; H126 -5.98 8.27 20.63; H127 -5.42 9.77 21.40; H128 -2.59 6.82 20.48; H129 -4.30 6.48 20.15; H130 -3.70 6.48 21.83; C131 0.14 8.02 21.14; N132 -0.62 9.06 20.50; C133 -0.35 9.18 19.09; H134 -0.09 7.97 22.21; H135 1.22 8.21 21.04; H136 -0.05 7.02 20.71; H137 -0.60 8.27 18.51; H138 -0.90 10.02 18.65; H139 0.73 9.37 18.94; C140 -0.75 10.67 23.59; N141 -1.93 9.91 23.22; C142 -3.02 10.08 24.16; H143 -0.34 10.30 24.54; H144 0.03 10.56 22.83; H145 -0.95 11.75 23.72; H146 -2.71 9.76 25.17; H147 -3.88 9.48 23.87; H148 -3.35 11.13 24.25; C149 -2.19 12.59 20.45; N150 -3.04 11.42 20.40; C151 -3.87 11.37 19.21; H152 -1.59 12.60 21.36; H153 -2.81 13.50 20.46; H154 -1.51 12.68 19.59; H155 -4.45 10.45 19.20; H156 -3.29 11.43 18.27; H157 -4.57 12.22 19.21", "the path's end": "Ta110 2.20 11.10 15.64; O117 0.80 10.78 16.75; H118 0.77 8.74 16.31; Sn121 -1.20 10.07 17.37; C122 -4.22 10.22 17.02; N123 -3.10 9.32 16.77; C124 -3.40 8.01 17.36; H125 -4.43 10.36 18.10; H126 -5.13 9.80 16.56; H127 -4.05 11.21 16.59; H128 -2.58 7.32 17.23; H129 -4.28 7.58 16.86; H130 -3.62 8.07 18.44; C131 -0.08 6.99 16.84; N132 -0.18 8.37 16.31; C133 -0.62 8.41 14.90; H134 0.00 7.02 17.92; H135 0.80 6.50 16.40; H136 -0.96 6.41 16.55; H137 -1.59 7.90 14.81; H138 -0.75 9.44 14.58; H139 0.12 7.93 14.26; C140 0.59 9.40 19.69; N141 -0.79 9.39 19.24; C142 -1.71 9.77 20.30; H143 0.72 8.66 20.50; H144 1.27 9.13 18.88; H145 0.92 10.37 20.09; H146 -1.67 9.02 21.11; H147 -2.74 9.79 19.92; H148 -1.49 10.75 20.74; C149 -0.91 12.91 18.14; N150 -1.75 12.05 17.32; C151 -1.90 12.61 15.99; H152 -0.75 12.47 19.13; H153 -1.42 13.88 18.28; H154 0.07 13.12 17.69; H155 -2.47 11.95 15.33; H156 -0.93 12.82 15.49; H157 -2.44 13.57 16.05"}, "run_times": ["search for the lowest product with the learned potential PET-MAD and D3(BJ), 6 runs (118 to 157 atoms): 311 to 1,213 s each on 16 vCPUs (AMD EPYC, Intel Xeon).", "first guesses at the step's saddles with the learned potential PET-MAD and D3(BJ), 6 runs (118 to 157 atoms): 310 to 656 s each on 16 vCPUs (AMD EPYC, Intel Xeon).", "relaxations with a learned potential, and not DFT, 7 runs (116 to 157 atoms): 20 to 79 s each on one shared H100.", "checks of the proposed structures with the learned potential PET-MAD and D3(BJ), 7 runs (118 to 157 atoms): 32 to 569 s each on 8 vCPUs (AMD EPYC, Intel Xeon).", "search for the step's paths with the learned potential PET-MAD and D3(BJ) (157 atoms): 5,353 s on 16 vCPUs (Intel Xeon).", "searches for saddles and their ends with a learned potential, and not DFT, 3 runs (157 atoms): 41 to 234 s each on one shared H100.", "single points of a molecule or a capped cluster in HSE06-D3(BJ), ωB97M-V, r²SCAN+rVV10, in a triple-zeta basis, in PySCF, 2 runs (10 to 17 atoms): 36 to 180 s each on 8 vCPUs (AMD EPYC, Intel Xeon).", "single points of a molecule or a capped cluster in HSE06-D3(BJ), ωB97M-V, r²SCAN+rVV10, in a triple-zeta basis, in PySCF (37 atoms): 465 s on 16 vCPUs (Intel Xeon).", "single points of a molecule or a capped cluster in HSE06-D3(BJ), ωB97M-V, r²SCAN+rVV10, in a triple-zeta basis, in PySCF, 2 runs (44 to 54 atoms): 672 to 1,032 s each on 32 vCPUs (AMD EPYC)."]}